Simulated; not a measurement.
{"series": "the reactions of one O vacancy (at O209, a vacancy of O) in a stack of SiO₂ on Si(110), by the reagent", "what_changes": "the reagent", "about": "These values are gathered from the members' own records, and the series may have further members that aren't given here. A pair of members is compared in the methods that have both. The methods disagree on it if two put it in opposite orders, each by more than any stated margin, and it's otherwise too close to tell if one is within that margin. Signs are counted likewise. A percentage is null where the mean size is within the margin. Agreement between methods doesn't show that they're right.", "quantities": [{"quantity": "the barrier from the start, in eV", "methods_and_checks": ["Plane-wave PAW DFT, with waves that fade out about a cutoff of 510 eV and end at 561, the one k-point (¼, ¼, ¼) and 0.01 eV of Gaussian smearing. A learned potential proposed each route, and r²SCAN and HSE06 each relaxed its ends and its elastic band, unless a member's note says otherwise. The other hybrids are single points on HSE06's path, and the other functionals on r²SCAN's. Each member has its own lowest route, so the partner atoms can differ, as well as what the series changes. A route has a start and an end. Each is this route's own local minimum, with the reactants or the products side by side, and their lowest form can lie well under it. A site alone was relaxed once from the clean stack's structure, with no search for lower forms. Against 10 measured activation energies of H₂'s reaction with dangling bonds and of the H's loss, with zero-point terms, HSE06 was 0.35 eV off on average (16% of their size). That missed our marks, but beat predicting no change between like cases. The others' mean misses were: HISS 0.36 eV (17%), r²SCAN 0.39 eV (18%). At the Si and Ge of a channel, its barriers counted from H₂ in the gas were on average 0.33 eV too low (21%), and its energies to free an H atom 0.48 eV too high (18%). Some of the measured barriers count from H₂ dissolved in the oxide, which could move that first error by 0.1 eV (6%) either way. Those are all in Si, SiGe, SiC or SiO₂, and no other material's, passivant's or step's energy was checked."], "members": [{"member": "H₂", "note": "The step is Si–Si + H₂ → Si–H + H–Si.", "HSE06": 2.05, "HISS": 2.17, "r²SCAN": 2.03, "r²SCAN+rVV10": 2.04, "RPBE": 1.99}, {"member": "an H atom", "note": "The step is Si–Si + a free H atom → Si• + H–Si, or a bridge of H."}]}, {"quantity": "the reverse barrier, in eV", "methods_and_checks": ["Plane-wave PAW DFT, with waves that fade out about a cutoff of 510 eV and end at 561, the one k-point (¼, ¼, ¼) and 0.01 eV of Gaussian smearing. A learned potential proposed each route, and r²SCAN and HSE06 each relaxed its ends and its elastic band, unless a member's note says otherwise. The other hybrids are single points on HSE06's path, and the other functionals on r²SCAN's. Each member has its own lowest route, so the partner atoms can differ, as well as what the series changes. A route has a start and an end. Each is this route's own local minimum, with the reactants or the products side by side, and their lowest form can lie well under it. A site alone was relaxed once from the clean stack's structure, with no search for lower forms. Against 10 measured activation energies of H₂'s reaction with dangling bonds and of the H's loss, with zero-point terms, HSE06 was 0.35 eV off on average (16% of their size). That missed our marks, but beat predicting no change between like cases. The others' mean misses were: HISS 0.36 eV (17%), r²SCAN 0.39 eV (18%). At the Si and Ge of a channel, its barriers counted from H₂ in the gas were on average 0.33 eV too low (21%), and its energies to free an H atom 0.48 eV too high (18%). Some of the measured barriers count from H₂ dissolved in the oxide, which could move that first error by 0.1 eV (6%) either way. Those are all in Si, SiGe, SiC or SiO₂, and no other material's, passivant's or step's energy was checked."], "members": [{"member": "H₂", "note": "The step is Si–Si + H₂ → Si–H + H–Si.", "HSE06": 2.62, "HISS": 2.91, "r²SCAN": 2.57, "r²SCAN+rVV10": 2.55, "RPBE": 2.33}, {"member": "an H atom", "note": "The step is Si–Si + a free H atom → Si• + H–Si, or a bridge of H."}]}, {"quantity": "the reaction energy, in eV", "methods_and_checks": ["Plane-wave PAW DFT, with waves that fade out about a cutoff of 510 eV and end at 561, the one k-point (¼, ¼, ¼) and 0.01 eV of Gaussian smearing. A learned potential proposed each route, and r²SCAN and HSE06 each relaxed its ends and its elastic band, unless a member's note says otherwise. The other hybrids are single points on HSE06's path, and the other functionals on r²SCAN's. Each member has its own lowest route, so the partner atoms can differ, as well as what the series changes. A route has a start and an end. Each is this route's own local minimum, with the reactants or the products side by side, and their lowest form can lie well under it. A site alone was relaxed once from the clean stack's structure, with no search for lower forms. Against 10 measured activation energies of H₂'s reaction with dangling bonds and of the H's loss, with zero-point terms, HSE06 was 0.35 eV off on average (16% of their size). That missed our marks, but beat predicting no change between like cases. The others' mean misses were: HISS 0.36 eV (17%), r²SCAN 0.39 eV (18%). At the Si and Ge of a channel, its barriers counted from H₂ in the gas were on average 0.33 eV too low (21%), and its energies to free an H atom 0.48 eV too high (18%). Some of the measured barriers count from H₂ dissolved in the oxide, which could move that first error by 0.1 eV (6%) either way. Those are all in Si, SiGe, SiC or SiO₂, and no other material's, passivant's or step's energy was checked."], "members": [{"member": "H₂", "note": "The step is Si–Si + H₂ → Si–H + H–Si.", "HSE06": -0.58, "HISS": -0.73, "r²SCAN": -0.54, "r²SCAN+rVV10": -0.52, "RPBE": -0.34}, {"member": "an H atom", "note": "The step is Si–Si + a free H atom → Si• + H–Si, or a bridge of H.", "HSE06": -1.47, "HISS": -1.59, "r²SCAN": -1.49, "r²SCAN+rVV10": -1.46, "RPBE": -1.38}]}, {"quantity": "the top's height over the separated reactants, with the site neutral, any molecule in the gas and any carrier at the band edge of Si, in eV", "methods_and_checks": ["Plane-wave PAW DFT, with waves that fade out about a cutoff of 510 eV and end at 561, the one k-point (¼, ¼, ¼) and 0.01 eV of Gaussian smearing. A learned potential proposed each route, and r²SCAN and HSE06 each relaxed its ends and its elastic band, unless a member's note says otherwise. The other hybrids are single points on HSE06's path, and the other functionals on r²SCAN's. Each member has its own lowest route, so the partner atoms can differ, as well as what the series changes. A route has a start and an end. Each is this route's own local minimum, with the reactants or the products side by side, and their lowest form can lie well under it. A site alone was relaxed once from the clean stack's structure, with no search for lower forms. Against 10 measured activation energies of H₂'s reaction with dangling bonds and of the H's loss, with zero-point terms, HSE06 was 0.35 eV off on average (16% of their size). That missed our marks, but beat predicting no change between like cases. The others' mean misses were: HISS 0.36 eV (17%), r²SCAN 0.39 eV (18%). At the Si and Ge of a channel, its barriers counted from H₂ in the gas were on average 0.33 eV too low (21%), and its energies to free an H atom 0.48 eV too high (18%). Some of the measured barriers count from H₂ dissolved in the oxide, which could move that first error by 0.1 eV (6%) either way. Those are all in Si, SiGe, SiC or SiO₂, and no other material's, passivant's or step's energy was checked."], "members": [{"member": "H₂", "note": "The step is Si–Si + H₂ → Si–H + H–Si.", "HSE06": 2.21, "HISS": 2.3, "r²SCAN": 2.13, "r²SCAN+rVV10": 2.05, "RPBE": 2.37}, {"member": "an H atom", "note": "The step is Si–Si + a free H atom → Si• + H–Si, or a bridge of H."}]}]}